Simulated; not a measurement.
{"subject": "InSb with Hg on 3.12% of the In sites (4.5×10²⁰ cm⁻³)", "series": ["Dopants on 3.12% of the In sites of InSb (4.5×10²⁰ cm⁻³)", "Hg on In in InSb"], "host": {"name": "InSb", "space_group": "F-43m", "conventional_vectors_ang": {"a": [6.521, 0.0, 0.0], "b": [0.0, 6.521, 0.0], "c": [0.0, 0.0, 6.521]}, "about": "Its lattice was relaxed beforehand in our DFT code, with r²SCAN+rVV10.", "conduction_edge_at": "Γ", "valence_edge_at": "Γ"}, "cell": {"about": "One neutral dopant in a periodic cell with the undoped lattice, so the dopants form an ordered array, all of them substitutional, with no pairs, clusters or compensating defects. It doesn't show whether so much can be dissolved, or how much of it would be active in a real sample. In particular, one neutral dopant can't form a negative DX centre by taking another's electron.", "formula": "In31Sb32Hg", "nearest_dopants_apart_ang": 13.0, "vectors_ang": [[13.041, 0.0, 0.0], [0.0, 13.041, 0.0], [0.0, 0.0, 13.041]]}, "structure": {"method": "r²SCAN in VASP 6.6.1 (our patched build), on a k-mesh of 3×3×3, through Γ, with our own optimiser. PBEsol first relaxed 6 starts with no symmetry in a cell of 64 atoms: the dopant on its site, with its neighbours moved out or in, with a bond broken in either of two ways, and shaken. r²SCAN then relaxed the lowest few there, each with the symmetry that it nearly had, and the best once more with no symmetry and a bond stretched. A form with less symmetry is taken only if it's lower by about 0.03 eV. In r²SCAN, a dopant whose valence differs from the replaced atom's began with a moment, and unless one is given lost it, or was lower without it. A hybrid's own relaxation, which wasn't run, might trap a carrier that this leaves free.", "site": "In site, beside 4 Sb", "point_group": "-43m", "keeps_the_site's_symmetry": true, "dopant's_move_ang": 0.0, "bonds_ang": ["Sb 2.790", "Sb 2.790", "Sb 2.790", "Sb 2.790"], "the_replaced_atom's_bonds_ang": ["Sb 2.824", "Sb 2.824", "Sb 2.824", "Sb 2.824"], "atoms_near_the_dopant_ang": ["Hg 0.000 0.000 0.000", "Sb -1.611 1.611 -1.611", "Sb -1.611 -1.611 1.611", "Sb 1.611 1.611 1.611", "Sb 1.611 -1.611 -1.611"]}, "lattice_strain": {"method": "r²SCAN in VASP 6.6.1 (our patched build): the doped cell's stress, less the undoped cell's and corrected for the plane waves' cutoff and the forces left on its atoms, over the host's stiffness. This is the strain that would free the cell, to first order, averaged over the dopant's orientations. It includes the free carriers' own effect. The bands below are at the undoped lattice, and the gap's further change is the undoped host's under this strain, in r²SCAN.", "known_error": "Against measured lattices, for 17 dopants in Si, Ge, diamond, GaAs, GaSb and two oxides, the median error in the strain over the dopants' density was 0.25 Å³, or 9%, with every sign right, which passed our check. In those oxides, Nb's in SrTiO₃ was 1% too large, and Sn's in In₂O₃ 37% too small. It has no layered host.", "mean_linear_strain_percent": -0.054, "linear_strain_over_the_dopants'_density_ang3": -1.19, "gap's_further_change_eV": 0.01}, "bands": {"method": "Each method is a self-consistent run in VASP 6.6.1 (our patched build) on the structure above, with a Gaussian smearing of 0.08 eV and no spin–orbit coupling. Our own script unfolds its orbitals by projecting them on the host's Bloch states. A doped cell's band edge is where most of the weight of the host's edge state has gone, so the dopant's own states may lie in the gap beyond it. Where the dopant splits degenerate states, an edge or valley is the mean of those that fold onto one k-point of the cell. Changes are from the same cell with no dopant, and an edge's own shift is against the mean potential at the cores of the host's atoms beyond the dopant's neighbours. A share on an atom is that of the weight within all the atoms' spheres. Carriers count as free where over half of their orbital (or 35%, if that gives a whole number of them) lies on the host's few states nearest the edge, or nearly all on its nearest dozen, and the edge itself holds some. Two filled orbitals that share one such state evenly count as one. The plane waves reach 330 eV, with the PAW files Hg, In_d_GW and Sb_GW. The undoped host's Fermi surface for that many carriers comes from fine k-meshes of its primitive cell, in the same method, at 0 K, and gives the rigid bands' values. The unfolded band's shift and slope at 4 pairs of k-points then give the values with the dopant, and those with the same carriers in a uniform background in its place. Those points lie away from the array's Bragg planes, on HSE06's surface for the nearest of 0.5, 1, 2 or 3 carriers in the cell. An ordered array also slows an orbital just by mixing in the host's states that it folds nearby, as a random alloy wouldn't. So the slope is divided by that which the same mixture of up to 14 of the nearest would have in the rigid bands. The Fermi level and the edges keep the array's repulsion between those states, except among nearly level ones, whose mean is taken. The optical mass is ne²/ε₀ωp², with ωp unscreened, so a measured plasma edge lies lower by about √ε∞. It has no enhancement by phonons. None of these functionals has the carriers' dynamical screening, which narrows a real doped crystal's gap, and only the hybrid has part of their exchange. The absorption edge is the lowest vertical transition that the carriers don't block, whether or not it's allowed, with no excitons or band tails. The band that holds no carriers is taken to shift as its edge does. The array folds host states near the valence edge onto each other, and the dopant's self-consistent potential mixes them. The scattering potential is the root-mean-square matrix element between those that first become nearly level, about 0.25 eV from the edge and 0.48 Å⁻¹ apart, times the cell's volume. Where a second band is nearly level at the same wavevector, the mean includes the element with it too, which may be zero by symmetry. In the Born approximation the rate of scattering between them goes as its square. It isn't a mobility, and says nothing of scattering between other states. It's left out where the dopant mixes them strongly with further levels.", "known_error": "The masses missed our check against measured plasma energies: for 10 pairs of host and dopant, HSE06's median error was 32%, and the meta-GGAs' 19 to 34%. In HSE06, Mo in In₂O₃ got no mass, and counts as a miss. P in Ge was within 1%, Sn in In₂O₃ about 10% too light, C in GaAs 45% too heavy, and Nb in SrTiO₃ 65% too light. Two labs' masses for Al in ZnO themselves differ by a factor of 1.8. The rise of the absorption edge, or of the Fermi level over the valence edge, missed our check: for 10 donors in oxides and GaN, HSE06's was always above the measured one, by a median of 0.24 eV, or 82%, and the meta-GGAs' by 0.23 to 0.29 eV. It had the right order in 39 of the 41 pairs of one lab's samples that differ by over 0.05 eV. The gap's narrowing by carriers missed our check: for Si in β-Ga₂O₃ and Zn in GaAs, HSE06 gave only about 12% of that inferred from measurements, and the meta-GGAs about 5%. In our tests on F in ZnO and Al in Si, a cutoff of 620 eV with finer grids moved the meta-GGAs' change of gap, Fermi level and mass by at most 1%. For Al in 54 atoms of Si, a finer k-mesh moved HSE06's by 3%, 1% and under 1%. The array's shape matters. For 147 dopants in two shapes of cell, scaled to one concentration, r²SCAN's change of gap differed by a median of 0.012 eV (28% of it), and for one in ten by over 0.04 eV, or more than its own size. Between two shapes of cell, for 120 donors and acceptors in r²SCAN, the dopant's effect on the Fermi level differed by a median of 0.006 eV (2% of its depth), and for one in ten by over 0.04 eV (9%). Its effect on the mass differed by under 4% of the mass for nine in ten. ", "HSE06, a screened hybrid": {"k_mesh": "2×2×2, shifted off Γ", "spin": "It was run without spin.", "outcome": "Each dopant gives 1 free hole to the host's valence band, or 4.5×10²⁰ cm⁻³.", "undoped_gap_eV": 0.317, "gap_change_eV": -0.064, "conduction_edge": {"shift_eV": 0.033, "weight_kept_percent": 100, "on_the_dopant_percent": 1.2}, "valence_edge": {"shift_eV": 0.097, "weight_kept_percent": 97, "on_the_dopant_percent": 1.7}, "free_holes": {"with_the_dopant": {"fermi_level_below_the_valence_edge_eV": 0.199, "fermi_level_below_the_conduction_edge_eV": 0.453, "absorption_edge's_rise_eV": 0.317, "optical_mass_in_electron_masses": 0.358, "unscreened_plasma_energy_eV": 1.32}, "undoped_in_a_uniform_background": {"gap_change_eV": -0.012, "fermi_level_below_the_valence_edge_eV": 0.205, "absorption_edge's_rise_eV": 0.375, "optical_mass_in_electron_masses": 0.362, "unscreened_plasma_energy_eV": 1.31}, "undoped_with_rigid_bands": {"fermi_level_below_the_valence_edge_eV": 0.203, "absorption_edge's_rise_eV": 0.385, "optical_mass_in_electron_masses": 0.362, "unscreened_plasma_energy_eV": 1.31, "states_at_the_fermi_level_per_eV_cm3": 3.5e+21}}, "band_at_the_fermi_surface": {"slope_over_the_undoped_band's": 1.01, "at_each_pair_of_k_points": [1.02, 1.02, 1.01, 1.01], "with_only_the_seven_nearest_put_down_to_the_array": 1.0, "with_the_array's_own_slowing": 0.97, "weight_kept_percent": 93, "on_the_dopant_percent": 2.1, "mostly_in_its_shell": "p", "on_the_replaced_atom_when_undoped_percent": 0.6}, "scattering_potential_for_holes_eV_ang3": 76.0}, "r²SCAN, a meta-GGA": {"k_mesh": "6×6×6, shifted off Γ", "spin": "It was run without spin.", "outcome": "Each dopant gives 1 free hole to the host's valence band, or 4.5×10²⁰ cm⁻³.", "gap_change_eV": -0.051, "conduction_edge": {"shift_eV": 0.031, "weight_kept_percent": 100, "on_the_dopant_percent": 1.2}, "valence_edge": {"shift_eV": 0.082, "weight_kept_percent": 97, "on_the_dopant_percent": 1.9}, "free_holes": {"with_the_dopant": {"fermi_level_below_the_valence_edge_eV": 0.194, "fermi_level_below_the_conduction_edge_eV": 0.249, "absorption_edge's_rise_eV": 0.328, "optical_mass_in_electron_masses": 0.365, "unscreened_plasma_energy_eV": 1.3}, "undoped_in_a_uniform_background": {"gap_change_eV": 0.004, "fermi_level_below_the_valence_edge_eV": 0.199, "absorption_edge's_rise_eV": 0.388, "optical_mass_in_electron_masses": 0.369, "unscreened_plasma_energy_eV": 1.3}, "undoped_with_rigid_bands": {"fermi_level_below_the_valence_edge_eV": 0.2, "absorption_edge's_rise_eV": 0.385, "optical_mass_in_electron_masses": 0.367, "unscreened_plasma_energy_eV": 1.3, "states_at_the_fermi_level_per_eV_cm3": 3.6e+21}, "rigid_bands'_change_with_spin_orbit_coupling": {"fermi_level's_depth_eV": 0.161, "optical_mass_percent": 26}}, "band_at_the_fermi_surface": {"slope_over_the_undoped_band's": 1.0, "at_each_pair_of_k_points": [1.01, 1.01, 1.0, 1.0], "with_only_the_seven_nearest_put_down_to_the_array": 0.99, "with_the_array's_own_slowing": 0.96, "weight_kept_percent": 93, "on_the_dopant_percent": 2.4, "mostly_in_its_shell": "p", "on_the_replaced_atom_when_undoped_percent": 0.7}, "scattering_potential_for_holes_eV_ang3": 74.0}, "TASK, a meta-GGA made for band gaps": {"k_mesh": "6×6×6, shifted off Γ", "spin": "It was run without spin.", "outcome": "Each dopant gives 1 free hole to the host's valence band, or 4.5×10²⁰ cm⁻³.", "gap_change_eV": -0.065, "conduction_edge": {"shift_eV": 0.028, "weight_kept_percent": 100, "on_the_dopant_percent": 1.6}, "valence_edge": {"shift_eV": 0.093, "weight_kept_percent": 97, "on_the_dopant_percent": 2.0}, "free_holes": {"with_the_dopant": {"fermi_level_below_the_valence_edge_eV": 0.202, "absorption_edge's_rise_eV": 0.321, "optical_mass_in_electron_masses": 0.354, "unscreened_plasma_energy_eV": 1.32}, "undoped_in_a_uniform_background": {"gap_change_eV": 0.003, "fermi_level_below_the_valence_edge_eV": 0.21, "absorption_edge's_rise_eV": 0.396, "optical_mass_in_electron_masses": 0.357, "unscreened_plasma_energy_eV": 1.32}, "undoped_with_rigid_bands": {"fermi_level_below_the_valence_edge_eV": 0.21, "absorption_edge's_rise_eV": 0.393, "optical_mass_in_electron_masses": 0.355, "unscreened_plasma_energy_eV": 1.32, "states_at_the_fermi_level_per_eV_cm3": 3.4e+21}}, "band_at_the_fermi_surface": {"slope_over_the_undoped_band's": 1.0, "at_each_pair_of_k_points": [1.01, 1.01, 1.0, 1.0], "with_only_the_seven_nearest_put_down_to_the_array": 0.99, "with_the_array's_own_slowing": 0.95, "weight_kept_percent": 92, "on_the_dopant_percent": 2.6, "mostly_in_its_shell": "p", "on_the_replaced_atom_when_undoped_percent": 0.6}, "scattering_potential_for_holes_eV_ang3": 84.0}, "LAK, a meta-GGA made for gaps and bonding": {"k_mesh": "6×6×6, shifted off Γ", "spin": "It was run without spin.", "outcome": "Each dopant gives 1 free hole to the host's valence band, or 4.5×10²⁰ cm⁻³.", "gap_change_eV": -0.066, "conduction_edge": {"shift_eV": 0.025, "weight_kept_percent": 100, "on_the_dopant_percent": 1.3}, "valence_edge": {"shift_eV": 0.09, "weight_kept_percent": 96, "on_the_dopant_percent": 2.0}, "free_holes": {"with_the_dopant": {"fermi_level_below_the_valence_edge_eV": 0.191, "absorption_edge's_rise_eV": 0.3, "optical_mass_in_electron_masses": 0.37, "unscreened_plasma_energy_eV": 1.3}, "undoped_in_a_uniform_background": {"gap_change_eV": -0.002, "fermi_level_below_the_valence_edge_eV": 0.198, "absorption_edge's_rise_eV": 0.371, "optical_mass_in_electron_masses": 0.373, "unscreened_plasma_energy_eV": 1.29}, "undoped_with_rigid_bands": {"fermi_level_below_the_valence_edge_eV": 0.198, "absorption_edge's_rise_eV": 0.373, "optical_mass_in_electron_masses": 0.372, "unscreened_plasma_energy_eV": 1.29, "states_at_the_fermi_level_per_eV_cm3": 3.6e+21}}, "band_at_the_fermi_surface": {"slope_over_the_undoped_band's": 1.01, "at_each_pair_of_k_points": [1.01, 1.01, 1.0, 1.0], "with_only_the_seven_nearest_put_down_to_the_array": 0.99, "with_the_array's_own_slowing": 0.95, "weight_kept_percent": 91, "on_the_dopant_percent": 2.6, "mostly_in_its_shell": "p", "on_the_replaced_atom_when_undoped_percent": 0.7}, "scattering_potential_for_holes_eV_ang3": 80.0}}, "run_times": ["PBEsol relaxation of a doped cell in VASP, 6 runs (64 atoms): 276 to 630 s each on 8 vCPUs (AMD EPYC, Intel Xeon).", "r²SCAN relaxation of a doped cell in VASP, 2 runs (64 atoms): 1,904 to 4,420 s each on 32 vCPUs (AMD EPYC, Intel Xeon).", "r²SCAN bands of the doped cell in VASP (64 atoms): 1,332 s on 32 vCPUs (AMD EPYC).", "r²SCAN stress of the doped cell in VASP (64 atoms): 1,316 s on 32 vCPUs (AMD EPYC).", "r²SCAN stress of the undoped cell in VASP (64 atoms): 1,483 s on 32 vCPUs (AMD EPYC).", "r²SCAN bands of the undoped cell in VASP (64 atoms): 2,203 s on 32 vCPUs (AMD EPYC).", "r²SCAN bands of the undoped cell with carriers in a uniform background in VASP (64 atoms): 1,613 s on 32 vCPUs (AMD EPYC).", "TASK bands of the doped cell in VASP (64 atoms): 1,281 s on 32 vCPUs (Intel Xeon).", "TASK bands of the undoped cell in VASP (64 atoms): 927 s on 32 vCPUs (AMD EPYC).", "TASK bands of the undoped cell with carriers in a uniform background in VASP (64 atoms): 1,600 s on 32 vCPUs (AMD EPYC).", "LAK bands of the doped cell in VASP (64 atoms): 1,358 s on 32 vCPUs (Intel Xeon).", "LAK bands of the undoped cell in VASP (64 atoms): 1,422 s on 32 vCPUs (AMD EPYC).", "LAK bands of the undoped cell with carriers in a uniform background in VASP (64 atoms): 1,605 s on 32 vCPUs (Intel Xeon).", "HSE06 bands of the doped cell in VASP (64 atoms): 7,914 s on 32 vCPUs (AMD EPYC).", "HSE06 bands of the undoped cell in VASP (64 atoms): 7,993 s on 32 vCPUs (AMD EPYC).", "HSE06 bands of the undoped cell with carriers in a uniform background in VASP (64 atoms): 7,821 s on 32 vCPUs (AMD EPYC)."]}